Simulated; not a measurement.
{"title": "Ge in place of Si, by its depth in H-covered 4H-SiC(000-1)", "sort": "surface segregation", "process": "epitaxy on 4H-SiC from the vapour, or its doping, pretreatment or contamination", "equation": "Ge (deep) + Si (shallow) → Ge (shallow) + Si (deep)", "surface": "H-covered 4H-SiC(000-1): the face that ends in C. Each dangling bond bears H.", "series": [{"series": "surface segregation, as the dopant changes (its sublattice: Si sites; crystal: 4H-SiC; face: (000-1); cover: H)", "what_changes": "the dopant", "here": "Ge"}, {"series": "surface segregation, as the face changes (dopant: Ge; its sublattice: Si sites; crystal: 4H-SiC; cover: H)", "what_changes": "the face", "here": "(000-1)"}], "method": {"slab": "The slab has 10 atomic layers, and was built at the bulk's r²SCAN+rVV10 lattice constants. Its lowest two layers are held, as is the underside's ending of H. The top's reconstruction and cover were chosen, and weren't tested against others. The dopant was relaxed from the lattice's sites. No other form, such as an interstitial, was searched for. For this record DFT relaxed all but the 36 held atoms of the slab's 144 (GeSi₅₉C₆₀H₂₄), in a periodic cell of 10.65 by 10.65 Å at 120° (0.98 nm²) that is 25 Å high. Any DFT that went into making the slab beforehand, as for its lattice constants, was done in our DFT code, another plane-wave PAW code.", "dft": "Plane-wave PAW DFT in VASP 6.6.1, with a cutoff of 500 eV, a 2×2 mesh of k-points shifted from Γ by 0.5 and 0.5 of a step, Gaussian smearing of 0.02 eV and a dipole correction. The PAW datasets are VASP's C_GW_new, Ge_d, H_GW and Si, whose projectors are applied in real space on slabs. Structures were converged on r²SCAN+rVV10's own forces, to 0.03 eV/Å unless a doubt says otherwise, by our optimiser, in which a learned potential only chooses the next point. Each energy is then a single point from a fresh start, with its total moment held at a whole number. Where a closed shell on a slab had orbitals that polarise easily, or a narrow gap, a start with opposed moments was tried too, and a triplet if that won, if the gap was narrow or, in r²SCAN+rVV10, if one atom had filled and empty levels close together. A molecule with a small gap was tried at other total moments. Other methods began from r²SCAN+rVV10's moments, and on a slab kept an open shell's total. The lowest state is given, and that search can miss a lower one. The values in HSE06-D3(BJ), rev-vdW-DF2 and RPBE are such single points on r²SCAN+rVV10's structures, and not those methods' own minima or saddles. RPBE has no dispersion term, so can put a state that dispersion binds, as it does a large adsorbed molecule, far too high. Short launches in RPBE start each run, seed its spins, and print the charges of r²SCAN+rVV10's orbitals, which they then hold still. Their energies and forces, of which VASP can warn, aren't used.", "search": "Each slab was relaxed by DFT from the built lattice, with no search for rebuilt forms, so a lower form may exist."}, "known_errors": ["This sort of step missed our check against measurements. Against 6 measured segregation enthalpies on Si(001) and Ge(001), r²SCAN+rVV10 was off by 0.29 eV on average (53% of their mean size), and too low in 4. On the same structures the error was 0.30 eV (53%) in HSE06-D3(BJ), 0.26 eV (47%) in rev-vdW-DF2, 0.28 eV (51%) in RPBE. Of 9 differences over 0.3 eV between those cases, r²SCAN+rVV10 had the right sign in 8, and was off by 0.39 eV (72%) on average. The references are all one laboratory's, from growth that may not have reached equilibrium, and no compound was checked. These checks, and any counts of repeated searches, are from calculations in our DFT code, another code. On our DFT code's structures for 81 cases, VASP's barriers and energies differed from that code's by a mean 0.016 eV in r²SCAN+rVV10 (1.4% of their mean size), by 0.009 eV or less in HSE06-D3(BJ) and RPBE (under 1%), and by 0.031 eV in rev-vdW-DF2 (3%). In the 38 quickest of 64 cases that were repeated whole, r²SCAN+rVV10's values differed by a median 0.013 eV (1%). But three of those searches ended with another path or site, and had values up to fourfold, or 1.5 eV, apart.", "In our DFT code, a finer k-mesh moved barriers and reaction energies by under 0.01 eV on average (under 1%), and by 0.17 eV at most.", "Segregation energies can depend more on the k-mesh than that average, where the dopant gives a carrier. A dopant can also give its carrier to the surface's own states, and its energy then needn't have levelled off by the deep reference's layer. Those tests were in our DFT code.", "Energies are electronic ones, extrapolated to no smearing, with no zero-point, thermal or entropy terms and no spin–orbit coupling. They hold for this slab and coverage, and the slab's size wasn't varied for this case."], "values": [{"quantity": "segregation energy to the second atomic layer", "definition": "The neutral slab's energy with the Ge atom there, less that with it in the sixth atomic layer, so it's negative where the shallower site is favoured. There is one Ge atom to 98 Å² of the face, so neither state is the dilute bulk's. The polytype's hexagonal and cubic sites alternate with depth, so a value may include their difference.", "eV": {"r²SCAN+rVV10": -0.02, "HSE06-D3(BJ)": -0.04, "rev-vdW-DF2": -0.04, "RPBE": -0.04}, "agreement": "The slab's 3 methods with dispersion agree on the sign, and span 0.02 eV."}, {"quantity": "segregation energy to the fourth atomic layer", "definition": "As for the value before, at this site.", "eV": {"r²SCAN+rVV10": 0.03, "HSE06-D3(BJ)": 0.03, "rev-vdW-DF2": 0.03, "RPBE": 0.02}, "agreement": "The slab's 3 methods with dispersion agree on the sign, and span 0.00 eV."}], "notes": ["HSE06-D3(BJ)'s exact exchange is on VASP's coarser grid (PRECFOCK = Fast). "], "states": {"about": "All of these are r²SCAN+rVV10's, unless a key names another method. An atom's number is its place in the cell, and a bonded neighbour is any atom within about 1.3 times the sum of the covalent radii, which at a saddle can be a mere contact. A slab's gap and edges are those of the whole thin slab at its k-points, surface states and underside included, so they aren't the material's own. Those points omit Γ, so they can overstate even the slab's gap, and serve only to compare states. The dipole is the whole cell's, and is positive where its positive end is on top. Bader's charges are from VASP's smooth valence density, in basins that critic2 found, and in tests lay up to 0.23 e from those of our DFT code (about 6% of Si's, and 10% of H's). ", "each": [{"state": "Ge in the second atomic layer", "formula": "GeSi₅₉C₆₀H₂₄", "forms_relaxed_by_dft": 1, "bonded_neighbours_Å": {"Ge16": "C4 1.94, C1 1.94, C6 1.94, C28 1.97"}, "bader_charges_e": {"Ge16": 1.51}, "gap_eV": {"r²SCAN+rVV10": 3.13, "HSE06-D3(BJ)": 3.71}, "band_edges_from_the_vacuum_eV": {"r²SCAN+rVV10": {"highest_filled": -4.13, "lowest_empty": -1.0}, "HSE06-D3(BJ)": {"highest_filled": -4.49, "lowest_empty": -0.78}}, "dipole_e_Å": 1.12, "positions_Å": "C1 3.51 -0.06 18.20; C4 6.29 1.54 18.20; C6 3.51 3.14 18.20; Ge16 4.44 1.54 17.60; C28 4.44 1.54 15.63"}, {"state": "Ge in the fourth atomic layer", "formula": "GeSi₅₉C₆₀H₂₄", "forms_relaxed_by_dft": 1, "bonded_neighbours_Å": {"Ge42": "C54 1.95, C32 1.95, C29 1.95, C28 1.95"}, "bader_charges_e": {"Ge42": 1.52}, "gap_eV": {"r²SCAN+rVV10": 3.14, "HSE06-D3(BJ)": 3.72}, "band_edges_from_the_vacuum_eV": {"r²SCAN+rVV10": {"highest_filled": -4.12, "lowest_empty": -0.99}, "HSE06-D3(BJ)": {"highest_filled": -4.49, "lowest_empty": -0.78}}, "dipole_e_Å": 1.11, "positions_Å": "C28 4.47 1.48 15.70; C29 1.71 3.08 15.70; C32 4.47 4.67 15.70; Ge42 3.55 3.07 15.04; C54 3.55 3.07 13.09"}, {"state": "Ge in the sixth atomic layer", "formula": "GeSi₅₉C₆₀H₂₄", "forms_relaxed_by_dft": 1, "bonded_neighbours_Å": {"Ge63": "C54 1.95, C51 1.95, C49 1.95, C75 1.96"}, "bader_charges_e": {"Ge63": 1.49}, "gap_eV": {"r²SCAN+rVV10": 3.15, "HSE06-D3(BJ)": 3.73}, "band_edges_from_the_vacuum_eV": {"r²SCAN+rVV10": {"highest_filled": -4.12, "lowest_empty": -0.97}, "HSE06-D3(BJ)": {"highest_filled": -4.49, "lowest_empty": -0.76}}, "dipole_e_Å": 1.11, "positions_Å": "C49 3.58 -0.06 13.18; C51 0.82 1.54 13.18; C54 3.58 3.13 13.18; Ge63 2.66 1.54 12.53; C75 2.66 1.54 10.57"}]}, "run_times": ["r²SCAN+rVV10 relaxation in VASP, with the learned potential PET-MAD choosing the steps, 3 runs (144 atoms): 486 to 1,230 s each on 32 vCPUs (AMD EPYC).", "r²SCAN+rVV10 single point in VASP, after a rough start in RPBE, 3 runs (144 atoms): 379 to 544 s each on 32 vCPUs (AMD EPYC).", "rev-vdW-DF2 single point in VASP, after a rough start in RPBE, 3 runs (144 atoms): 371 to 650 s each on 16 vCPUs (AMD EPYC).", "RPBE single point in VASP, after a rough start in RPBE, 3 runs (144 atoms): 725 to 1,320 s each on 16 vCPUs (AMD EPYC).", "HSE06-D3(BJ) single point in VASP, after a rough start in RPBE, 3 runs (144 atoms): 4,208 to 5,724 s each on 32 vCPUs (AMD EPYC)."]}